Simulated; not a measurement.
{"formula": "PbCdTeO6", "space_group": "P-31c", "property": "spin–orbit splittings at the band edges", "method": {"name": "r²SCAN with spin–orbit coupling", "program": "dft", "known_error": "In our tests on 11 semiconductors with no atom heavier than tellurium, r²SCAN's split-off energies were typically 5% under the measured ones (in Carrier and Wei, arXiv:cond-mat/0403409), while its gaps are usually too narrow, and its spin splittings have had only one test against measurement (Sakano et al., arXiv:1205.3005)."}, "notes": ["The bands, and so the gap, were made self-consistent with spin–orbit coupling, with no atom moved.", "The crystal has an inversion, which with time reversal keeps every level twofold, so no band's spins are split.", "Coordinates of k are in the reciprocal axes of the conventional cell.", "The remaining notes are on the crystal's structure and ground state.", "The gap of an oxide of Zn, Cd, In or tetravalent Sn in r²SCAN is often half the real one."], "values": {"r²SCAN_gap_without_the_coupling_eV": 1.18, "r²SCAN_gap_with_the_coupling_eV": 1.19, "valence_top_at": "near k = (0.51, −0.01, 0.03)", "conduction_bottom_at": "Γ", "valence_spin_splitting_meV": 0, "valence_spin_splitting_coefficient_α_eV_Å": 0, "conduction_spin_splitting_meV": 0, "conduction_spin_splitting_coefficient_α_eV_Å": 0}, "structure": {"cell": {"a": 5.428, "c": 9.458}, "sites": [["Pb", "2c", "1/3", "2/3", 0.25], ["Cd", "2b", 0, 0, 0], ["Te", "2d", "2/3", "1/3", 0.25], ["O", "12i", 0.0327, 0.3771, 0.6346]], "relaxed_in": "r²SCAN", "starting_structure": "a calculated one from the Alexandria database"}, "ground_state": {"method": "r²SCAN", "program": "dft", "energy_above_hull_meV_per_atom": 20, "magnetic_order": "none"}, "notes_on_the_results": {"notes": ["Without the coupling, neither edge is a threefold level that lies clear of the other bands, so no split-off energy is given."]}, "run_times": {"this_property": ["r²SCAN+SOC single point with band energies (18 atoms, 48 k-points, with a search for the band edges over many further k-points): 8 s on 16 vCPUs (AMD EPYC)."]}}